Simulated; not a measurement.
{"formula": "Cs3NdNb2O8", "space_group": "P-3m1", "property": "band gap", "method": {"name": "HSE06, without phonons or spin–orbit coupling", "program": "our DFT code"}, "notes": ["Real 4f levels can lie within the gap, and absorb light below it.", "The remaining notes are on the crystal's structure and ground state.", "Nd is calculated as trivalent, with its 4f electrons held in the core, so their moment and levels are left out. Its PAW file is pslibrary's, regenerated with an added f projector that was set by agreement with VASP."], "structure": {"cell": {"a": 6.416, "c": 8.372}, "sites": [["Cs", "1a", 0, 0, 0], ["Cs", "2d", "1/3", "2/3", 0.2926], ["Nd", "1b", 0, 0, 0.5], ["Nb", "2d", "1/3", "2/3", 0.7398], ["O", "2d", "1/3", "2/3", 0.9538], ["O", "6i", 0.1741, 0.8259, 0.6659]], "relaxed_in": "r²SCAN", "starting_structure": "a calculated one from the Alexandria database"}, "values": {"band_gap_eV": 5.83, "gap_type": "indirect", "valence_top_at": "M", "conduction_bottom_at": "Γ", "least_direct_gap_eV": 5.92, "least_direct_gap_at": "Γ"}, "ground_state": {"method": "r²SCAN", "program": "our DFT code", "energy_above_hull_meV_per_atom": 12, "band_gap_eV": 4.81, "magnetic_order_without_4f_moments": "none"}, "notes_on_the_results": {"on_the_method": {"known_error": "In our tests on 35 oxides of early transition metals to which it gave over 4 eV, HSE06's gap was always wider than the measured one, mostly an edge of absorption, by 1.0 eV on average."}}, "run_times": {"this_property": ["Our DFT code, HSE06 single point with band energies (14 atoms, 18 k-points, bands at 2 k-points): 57 s on 16 vCPUs (Intel Xeon)."]}}